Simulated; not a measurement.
{"formula": "NaMg2AlF8", "space_group": "Cmmm", "property": "relaxed structure and formation energy", "method": {"name": "r²SCAN", "program": "dft", "known_error": "On oxides and halides in our tests, it missed measured formation enthalpies by 0.07 eV per atom and volumes by 1% on average. Its competing phases and elements may have used any of our builds. Put on one zero, their energies agreed within 0.13 meV per atom in nine of ten, but about one magnetic run in fifty ended in another state."}, "notes": ["A learned potential took the relaxation's first steps, and DFT finished it. No distortion of lower symmetry was looked for, except any that an order of spins or orbitals brings, so the crystal may be unstable against one.", "The hull is built from a list of measured and predicted phases of these elements, in the same method. Most of those were relaxed by a learned potential and then loosely by DFT, which in a few left the potential's cell as it was.", "A label such as F1 counts that element's sites, in the structure's order.", "The formation energy is relative to bcc Na, hcp Mg, fcc Al and F₂ molecules.", "Our list of phases has no other structure of this formula, so none was compared.", "The gap of a halide in r²SCAN is typically 25 to 35% too narrow, by our tests."], "structure": {"cell": {"a": 6.438, "b": 6.59, "c": 6.225}, "sites": [["Na", "2a", 0, 0, 0], ["Mg", "4l", 0, 0.5, 0.2484], ["Al", "2d", 0, 0, 0.5], ["F", "4i", 0, 0.3181, 0], ["F", "4j", 0, 0.2859, 0.5], ["F", "8o", 0.1958, 0, 0.2953]], "relaxed_in": "r²SCAN", "before_relaxation": {"source": "a calculated one from the Alexandria database", "space_group": "Cmmm", "cell": {"a": 6.531, "b": 6.689, "c": 6.335}, "sites": [["Na", "2a", 0, 0, 0], ["Mg", "4l", 0, 0.5, 0.2489], ["Al", "2d", 0, 0, 0.5], ["F", "4i", 0, 0.3199, 0], ["F", "4j", 0, 0.2857, 0.5], ["F", "8o", 0.1954, 0, 0.2963]]}}, "values": {"formation_energy_eV_per_atom": -3.693, "energy_above_hull_meV_per_atom": 32, "cohesive_energy_eV_per_atom": 4.95, "band_gap_eV": 7.88, "gap_is_direct": true, "least_direct_gap_eV": 7.88, "density_g_per_cm3": 3.15, "volume_Å3_per_atom": 11.0, "magnetic_order": "none", "dimensions_of_bonding": 3, "is_polar": false, "nearest_neighbours_Å": {"Al–F": 1.79, "Mg–F": 1.96, "Na–F": 2.1}, "neighbours": {"Na": "6 F (2 at 2.10 and 4 at 2.23 Å) [NaF₆ octahedron, angles 69 to 111°]", "Mg": "6 F (2 at 1.96, 2 at 1.98 and 2 at 2.11 Å) [MgF₆ octahedron, angles 76 to 100°]", "Al": "6 F (4 at 1.79 and 2 at 1.88 Å) [AlF₆ octahedron]", "F1": "2 Mg at 1.96 Å and 1 Na at 2.10 Å", "F2": "1 Al at 1.88 Å and 2 Mg at 2.11 Å", "F3": "1 Al at 1.79 Å, 1 Mg at 1.98 Å and 1 Na at 2.23 Å"}, "shortest_distances_of_other_pairs_Å": {"Mg–Mg": 3.09, "Na–Al": 3.11, "Na–Mg": 3.57, "Mg–Al": 3.58}, "lowest_mixture_of_other_formulas": [{"formula": "Na2MgAlF7", "space_group": "Ima2", "share_of_atoms": 0.458, "formation_energy_eV_per_atom": -3.583, "structure_is_from": "the Materials Project"}, {"formula": "MgF2", "space_group": "P4_2/mnm", "share_of_atoms": 0.375, "formation_energy_eV_per_atom": -3.835, "structure_is_from": "the Materials Project"}, {"formula": "AlF3", "space_group": "R-3c", "share_of_atoms": 0.167, "formation_energy_eV_per_atom": -3.87, "structure_is_from": "the Materials Project"}], "energy_above_that_mixture_meV_per_atom": 32}, "notes_on_the_results": {"notes": ["Through its 6 F, Na shares edges with 2 Al, and corners with 8 Mg. Through its 6 F, Mg shares edges with 2 Mg, and corners with 4 Na and 4 Al. Through its 6 F, Al shares edges with 2 Na, and corners with 8 Mg.", "No moments survive from a start with parallel spins.", "The band gap is direct, at Γ."]}, "run_times": {"relaxation_and_ground_state": ["The learned potential PET-MAD, first guess at the structure, which DFT may not use (12 atoms): 9 s on 4 vCPUs (Intel Xeon).", "r²SCAN single point, 2 runs (12 atoms): 9 s (72 k-points, spin-polarised) and 10 s (300 k-points) on 4 vCPUs (Intel Xeon).", "r²SCAN relaxation (12 atoms, 72 k-points, 4 steps): 7 s on 4 vCPUs (Intel Xeon).", "r²SCAN single point with band energies, 2 runs (12 atoms, 72 k-points): 6 s (bands at 4 k-points) and 11 s (bands at 100 k-points) on 4 vCPUs (Intel Xeon).", "Together these used 3.5 vCPU-minutes."]}}